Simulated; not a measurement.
{"formula": "ScWN3", "space_group": "P2_1/m", "property": "electric field gradients and quadrupole couplings", "method": {"name": "r²SCAN", "program": "dft", "known_error": "In our tests on 74 crystals, 83 quadrupole couplings of various elements lay typically 10% from the measured ones, and within 25% four times in five, though small ones can be far off."}, "notes": ["The gradients are for atoms at rest. Vzz is the tensor's principal value of largest size. A coupling is the size of eQVzz/h, for the isotope's tabulated quadrupole moment Q (Stone, IAEA, INDC(NDS)-0833, 2021). A site's number counts its element's sites in the structure's order.", "Spin–orbit coupling is left out, which can move the gradients at and beside W. In our tests it moved some heavy elements' by next to nothing, and Bi's in Bi₂Se₃ by over half.", "We haven't compared a gradient at W with measurement, so the known error doesn't cover it.", "The remaining notes are on the crystal's structure and ground state.", "The gap in r²SCAN is typically 20 to 30% too narrow, by our tests."], "structure": {"cell": {"a": 5.319, "b": 3.466, "c": 7.907, "beta": 107.91}, "sites": [["Sc", "2e", 0.0291, 0.25, 0.3276], ["W", "2e", 0.4823, 0.25, 0.8165], ["N", "2e", 0.2062, 0.25, 0.606], ["N", "2e", 0.6291, 0.25, 0.1129], ["N", "2e", 0.783, 0.25, 0.759]], "relaxed_in": "r²SCAN", "starting_structure": "a calculated one from the Open Quantum Materials Database"}, "values": {"sites": {"Sc": {"Vzz_1e21_V_per_m2": 2.64, "asymmetry": 0.48, "Vzz_axis": "along a", "isotope": "45Sc", "quadrupole_coupling_size_MHz": 14.1, "highest_NQR_line_MHz": 2.94}, "W": {"Vzz_1e21_V_per_m2": -12.4, "asymmetry": 0.39}, "N1": {"Vzz_1e21_V_per_m2": 3.14, "asymmetry": 0.33, "isotope": "14N", "quadrupole_coupling_size_MHz": 1.55, "highest_NQR_line_MHz": 1.29}, "N2": {"Vzz_1e21_V_per_m2": -0.72, "asymmetry": 0.18, "isotope": "14N", "quadrupole_coupling_size_MHz": 0.355, "highest_NQR_line_MHz": 0.282}, "N3": {"Vzz_1e21_V_per_m2": -2.4, "asymmetry": 0.02, "isotope": "14N", "quadrupole_coupling_size_MHz": 1.19, "highest_NQR_line_MHz": 0.895}}}, "ground_state": {"method": "r²SCAN", "program": "dft", "energy_above_hull_meV_per_atom": 4, "magnetic_order": "none"}, "run_times": {"this_property": ["r²SCAN single point with electric field gradients (10 atoms, 280 k-points): 10 s on 4 vCPUs (AMD EPYC)."]}}